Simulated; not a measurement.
{"formula": "CsScVBr6", "space_group": "P312", "property": "band gap", "method": {"name": "HSE06, without phonons or spin–orbit coupling", "program": "dft", "known_error": "In our tests on 44 magnetic insulators of 3d metals, HSE06 missed the measured gap, mostly an edge of absorption, by 0.7 eV on average, and was usually too wide."}, "notes": ["The least direct gap is taken within one spin.", "Excitations within a partly filled d shell can absorb light far below this gap.", "The remaining notes are on the crystal's structure and ground state.", "r²SCAN+U+rVV10 can choose the wrong magnetic order, or give one to a crystal that really has none."], "caution": "The crystal's structure or ground state is in some doubt; see the notes after the results.", "structure": {"cell": {"a": 6.765, "c": 8.223}, "sites": [["Cs", "1a", 0, 0, 0], ["Sc", "1d", "1/3", "2/3", 0.5], ["V", "1f", "2/3", "1/3", 0.5], ["Br", "6l", 0.361, 0.0004, 0.3151]], "relaxed_in": "r²SCAN+U+rVV10 (U = 1 eV on V)", "starting_structure": "a calculated one from the Alexandria database"}, "values": {"band_gap_eV": 3.23, "gap_type": "between opposite spins", "valence_top_at": "M", "conduction_bottom_at": "M", "least_direct_gap_eV": 3.29, "least_direct_gap_at": "M", "sizes_of_the_largest_moments_within_atomic_spheres_μB": {"V": 2.59}}, "ground_state": {"method": "r²SCAN+U+rVV10", "program": "dft", "energy_above_hull_meV_per_atom": 54, "band_gap_eV": 2.19, "magnetic_order": "ferromagnetic", "kind_of_order_is_decided_in_this_method": false}, "notes_on_the_results": {"notes": ["The valence top is in the majority spin, and the conduction bottom in the other.", "The remaining notes are on the crystal's structure and ground state.", "The magnetic order is undecided, since the lowest states are too close to rank with confidence."]}, "run_times": {"this_property": ["HSE06 single point with band energies (9 atoms, 3×3×3 k-mesh, bands at 4 k-points, spin-polarised): 48 s on 16 vCPUs (Intel Xeon)."]}}